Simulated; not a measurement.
{"material": "Sr₀.₅Pb₀.₅TiO₃/KNbO₃ on PrScO₃(001)", "family": "junctions of perovskite oxides", "design": {"substrate": "PrScO3", "face": "001", "first": "Sr0.5Pb0.5TiO3", "second": "KNbO3"}, "junction": "Sr₀.₅Pb₀.₅TiO₃/KNbO₃ on PrScO₃(001)", "structure": "perovskite", "substrate": "PrScO₃", "face": "(001)", "method": {"program": "dft", "version": "0.2.0 for most permittivities and relaxations of superlattices", "settings": "PAW at 520 eV. Each layer is relaxed in r²SCAN as a strained bulk crystal. Its band edges are those of a dielectric-dependent hybrid, which is PBE0 with its share of exact exchange set once to the inverse of the layer's electronic permittivity in r²SCAN. r²SCAN adds the shifts from a finer k-mesh and from spin–orbit coupling. The potentials at the atoms of an r²SCAN superlattice line up the two layers, whose middles are held while the interfaces relax, and the barriers are the mean of its two interfaces'."}, "check_against_measurements": {"summary": "The barrier for holes was compared with five measured junctions (Schafranek et al., 2011; Treske et al., 2015; Baniecki et al., 2017; Kim et al., 2019; Hoffmann et al., 2026), which are too few for a verdict. Two of the five are photoemission values that their authors think 0.3 and 0.4 eV too small, and two more junctions were left out since laboratories disagree. Its mean error was 0.58 eV in a value, more than the measured values' mean size of 0.34 eV, and 0.43 eV in a change between two junctions, which beats predicting no change (0.73 eV) only through one of the five. Two barriers calculated as 1.1 eV were measured as 0.16 and 0.30 eV, and one calculated as −0.54 eV as 0.15 eV. HSE06, which hadn't been chosen beforehand, did better on the same five, with 0.37 eV in a value and 0.16 eV in a change. The barrier for electrons did worse than predicting no change, with a mean error of 1.2 eV on six junctions, whose values were derived from valence offsets and gaps, or from tunnelling fits that their authors call underestimates (Kim et al., 2017 and 2019; Cho et al., 2021). Alloys and the gaps are unchecked.", "properties": {"barrier for holes": {"bar": "missed, with too few cases, an error in a change of 0.43 eV, against a bar of 0.35 and 0.73 for predicting no change, and an error in a value of 0.58 eV, against a bar of 0.17", "least_change_taken_as_resolved": "0.75 eV"}}, "failed": {"barrier for electrons": "an error in a change of 0.83 eV, against a bar of 0.13 and 0.27 for predicting no change"}}, "warnings": "An alloy is one small ordered cell, the interfaces are undoped, and the atoms don't vibrate. Whether a layer could be grown, or would relax its strain, separate or take another structure, is untested. Each bulk layer keeps a centre of inversion, so a ferroelectric is calculated unpolarised. The superlattice's free planes can polarise. In five junctions with a titanate, barring their moves in the plane changed the r²SCAN line-up by up to 0.05 eV. Relaxed in the DFT code's r²SCAN, eleven alloys' lattice constants lay from 0.1% below to 0.8% above the interpolated ones, so an alloy's strains can be out by that much. Two B cations in equal amounts are in rock-salt order, whose gap may be far from a random alloy's. The layers share an AO plane at one interface and a BO₂ plane at the other, and the barriers are the mean of the two. Those planes leave no charge even where the cations' valences differ, so any electron gas is left out.", "definitions": "The barrier for electrons is the second layer's conduction edge less the first's, and that for holes is the first's valence edge less the second's. Of the four methods, the last is the result, and the only one that the check against measurements speaks of. The substrate only sets the lattice in the plane. Strain is positive under tension, against a lattice that in an alloy is interpolated linearly between calculated ones.", "barriers_from_the_first_layer_into_the_second_eV": {"r²SCAN": {"electrons": -0.437, "holes": 0.447}, "HSE06": {"electrons": -0.671, "holes": 0.721}, "dielectric-dependent hybrid": {"electrons": -0.533, "holes": 0.726}, "that hybrid with spin–orbit coupling": {"electrons": -0.55, "holes": 0.732}}, "calculated_alignment": "staggered (type II)", "layers": [{"material": "Sr₀.₅Pb₀.₅TiO₃", "is_an_ordered_model_of_an_alloy": true, "strains_along_the_cell_vectors_in_the_plane_percent": [2.96, 2.96], "principal_strains_in_the_plane_percent": [2.96, 2.96], "strain_along_the_growth_percent": -2.0, "mean_bonds_A": {"Ti–O": 1.99}, "mean_B_O_B_angles_degrees": {"in the plane": 173.0, "across the plane": 170.4}, "electronic_permittivity_r2scan": 6.58, "share_of_exact_exchange": 0.152, "orbitals_of_the_edges_r2scan": {"valence": {"O 2p": 0.755, "Pb 6s": 0.239}, "conduction": {"O 2p": 0.008, "Ti 3d": 0.991}}, "gap_eV": {"r²SCAN": 1.875, "HSE06": 2.708, "dielectric-dependent hybrid": 2.666, "that hybrid with spin–orbit coupling": 2.64}, "structure_before_relaxing_A": {"symbols": ["O", "O", "O", "O", "O", "O", "O", "O", "O", "O", "O", "O", "Ti", "Ti", "Ti", "Ti", "Sr", "Pb", "Sr", "Pb"], "cell": [[5.708, 0.0, 0.0], [0.0, 5.708, 0.0], [0.0, 0.0, 7.704059]], "positions": [[1.2843, 1.5697, -0.192611], [4.1383, 1.2843, 0.192611], [1.5697, 4.4237, -0.192611], [4.4237, 4.1383, 0.192611], [0.285385, 0.0, 1.926015], [2.568615, 2.854, 1.926015], [1.2843, 1.5697, 4.044641], [4.1383, 1.2843, 3.659418], [1.5697, 4.4237, 4.044641], [4.4237, 4.1383, 3.659418], [-0.285385, 0.0, 5.778044], [3.139385, 2.854, 5.778044], [0.0, 0.0, 0.0], [2.854, 2.854, 0.0], [0.0, 0.0, 3.85203], [2.854, 2.854, 3.85203], [2.854, 0.0, 1.926015], [0.0, 2.854, 1.926015], [2.854, 0.0, 5.778044], [0.0, 2.854, 5.778044]]}, "structure_after_relaxing_A": {"symbols": ["O", "O", "O", "O", "O", "O", "O", "O", "O", "O", "O", "O", "Ti", "Ti", "Ti", "Ti", "Sr", "Pb", "Sr", "Pb"], "cell": [[5.708, 0.0, 0.0], [0.0, 5.708, 0.0], [0.0, 0.0, 7.682994]], "positions": [[1.442704, 1.411118, 7.558645], [4.264418, 1.410204, 0.117413], [1.443582, 4.297796, 7.565581], [4.265296, 4.296882, 0.124349], [0.17446, 0.004396, 1.920749], [2.707445, 2.848801, 1.920749], [1.442704, 1.411118, 3.965846], [4.264418, 1.410204, 3.724084], [1.443582, 4.297796, 3.95891], [4.265296, 4.296882, 3.717148], [5.53354, -0.004396, 5.762246], [3.000555, 2.859199, 5.762246], [-0.0, -0.0, 0.0], [2.854, 2.854, 0.0], [-0.0, -0.0, 3.841497], [2.854, 2.854, 3.841497], [2.830342, 0.001434, 1.920749], [-0.071865, 2.855944, 1.920749], [2.877658, -0.001434, 5.762246], [0.071865, 2.852056, 5.762246]]}}, {"material": "KNbO₃", "is_an_ordered_model_of_an_alloy": false, "strains_along_the_cell_vectors_in_the_plane_percent": [0.99, 0.99], "principal_strains_in_the_plane_percent": [0.99, 0.99], "strain_along_the_growth_percent": -0.37, "mean_bonds_A": {"Nb–O": 2.009}, "mean_B_O_B_angles_degrees": {"in the plane": 180.0, "across the plane": 180.0}, "electronic_permittivity_r2scan": 5.79, "share_of_exact_exchange": 0.173, "orbitals_of_the_edges_r2scan": {"valence": {"O 2p": 1.0}, "conduction": {"Nb 4d": 1.0}}, "gap_eV": {"r²SCAN": 1.885, "HSE06": 2.759, "dielectric-dependent hybrid": 2.859, "that hybrid with spin–orbit coupling": 2.821}, "structure_before_relaxing_A": {"symbols": ["O", "O", "O", "O", "O", "O", "O", "O", "O", "O", "O", "O", "Nb", "Nb", "Nb", "Nb", "K", "K", "K", "K"], "cell": [[5.708, 0.0, 0.0], [0.0, 5.708, 0.0], [0.0, 0.0, 7.944863]], "positions": [[1.2843, 1.5697, -0.19865], [4.1383, 1.2843, 0.19865], [1.5697, 4.4237, -0.19865], [4.4237, 4.1383, 0.19865], [0.285359, 0.0, 1.986216], [2.568641, 2.854, 1.986216], [1.2843, 1.5697, 4.171081], [4.1383, 1.2843, 3.773782], [1.5697, 4.4237, 4.171081], [4.4237, 4.1383, 3.773782], [-0.285359, 0.0, 5.958647], [3.139359, 2.854, 5.958647], [0.0, 0.0, 0.0], [2.854, 2.854, 0.0], [0.0, 0.0, 3.972431], [2.854, 2.854, 3.972431], [2.854, 0.0, 1.986216], [0.0, 2.854, 1.986216], [2.854, 0.0, 5.958647], [0.0, 2.854, 5.958647]]}, "structure_after_relaxing_A": {"symbols": ["O", "O", "O", "O", "O", "O", "O", "O", "O", "O", "O", "O", "Nb", "Nb", "Nb", "Nb", "K", "K", "K", "K"], "cell": [[5.708, 0.0, 0.0], [0.0, 5.708, 0.0], [0.0, 0.0, 7.962785]], "positions": [[1.42703, 1.426978, 7.962469], [4.28103, 1.427022, 0.000316], [1.42697, 4.280978, 7.962469], [4.28097, 4.281022, 0.000316], [0.000495, -8.2e-05, 1.990696], [2.853505, 2.853918, 1.990696], [1.42703, 1.426978, 3.981708], [4.28103, 1.427022, 3.981076], [1.42697, 4.280978, 3.981708], [4.28097, 4.281022, 3.981076], [5.707505, 8.2e-05, 5.972088], [2.854495, 2.854082, 5.972088], [-0.0, 0.0, 0.0], [2.854, 2.854, 0.0], [-0.0, -0.0, 3.981392], [2.854, 2.854, 3.981392], [2.854011, -2.2e-05, 1.990696], [-1.1e-05, 2.853978, 1.990696], [2.853989, 2.2e-05, 5.972088], [1.1e-05, 2.854022, 5.972088]]}}], "superlattice": {"thicknesses_A": {"KNbO₃": 21.9, "Sr₀.₅Pb₀.₅TiO₃": 25.0}, "atoms_held": [1, 3, 6, 8, 11, 14, 17, 20, 23, 26, 29, 31, 34, 36, 39, 42, 45, 48, 51, 53, 56, 59, 63, 66, 70, 73, 76, 79, 82, 85, 89, 92, 95, 98, 102, 105, 108, 111, 115, 118], "structure_before_relaxing_A": {"symbols": ["O", "O", "O", "O", "O", "O", "O", "O", "O", "O", "O", "O", "O", "O", "O", "O", "O", "O", "O", "O", "O", "O", "O", "O", "O", "O", "O", "O", "O", "O", "O", "O", "O", "Nb", "Nb", "Nb", "Nb", "Nb", "Nb", "Nb", "Nb", "Nb", "Nb", "Nb", "K", "K", "K", "K", "K", "K", "K", "K", "K", "K", "K", "O", "O", "O", "O", "O", "O", "O", "O", "O", "O", "O", "O", "O", "O", "O", "O", "O", "O", "O", "O", "O", "O", "O", "O", "O", "O", "O", "O", "O", "O", "O", "O", "O", "O", "O", "O", "O", "O", "O", "Ti", "Ti", "Ti", "Ti", "Ti", "Ti", "Ti", "Ti", "Ti", "Ti", "Ti", "Ti", "Ti", "Sr", "Sr", "Sr", "Pb", "Pb", "Pb", "Sr", "Sr", "Sr", "Sr", "Pb", "Pb", "Pb"], "cell": [[5.708, 0.0, 0.0], [0.0, 5.708, 0.0], [0.0, 0.0, 46.867389]], "positions": [[1.42703, 1.426978, 46.867074], [1.42703, 1.426978, 7.962469], [1.42703, 1.426978, 15.925254], [4.28103, 1.427022, 7.963101], [4.28103, 1.427022, 15.925886], [1.42697, 4.280978, 46.867074], [1.42697, 4.280978, 7.962469], [1.42697, 4.280978, 15.925254], [4.28097, 4.281022, 7.963101], [4.28097, 4.281022, 15.925886], [0.000495, 5.707918, 1.990696], [0.000495, 5.707918, 9.953481], [0.000495, 5.707918, 17.916266], [2.853505, 2.853918, 1.990696], [2.853505, 2.853918, 9.953481], [2.853505, 2.853918, 17.916266], [1.42703, 1.426978, 3.981708], [1.42703, 1.426978, 11.944493], [1.42703, 1.426978, 19.907278], [4.28103, 1.427022, 3.981076], [4.28103, 1.427022, 11.943861], [4.28103, 1.427022, 19.906646], [1.42697, 4.280978, 3.981708], [1.42697, 4.280978, 11.944493], [1.42697, 4.280978, 19.907278], [4.28097, 4.281022, 3.981076], [4.28097, 4.281022, 11.943861], [4.28097, 4.281022, 19.906646], [5.707505, 8.2e-05, 5.972088], [5.707505, 8.2e-05, 13.934873], [2.854495, 2.854082, 5.972088], [2.854495, 2.854082, 13.934873], [2.854495, 2.854082, 21.897658], [0.0, 0.0, 0.0], [0.0, 0.0, 7.962785], [0.0, 0.0, 15.92557], [2.854, 2.854, 7.962785], [2.854, 2.854, 15.92557], [0.0, 0.0, 3.981392], [0.0, 0.0, 11.944177], [0.0, 0.0, 19.906962], [2.854, 2.854, 3.981392], [2.854, 2.854, 11.944177], [2.854, 2.854, 19.906962], [2.854011, 5.707978, 1.990696], [2.854011, 5.707978, 9.953481], [2.854011, 5.707978, 17.916266], [5.707989, 2.853978, 1.990696], [5.707989, 2.853978, 9.953481], [5.707989, 2.853978, 17.916266], [2.853989, 2.2e-05, 5.972088], [2.853989, 2.2e-05, 13.934873], [1.1e-05, 2.854022, 5.972088], [1.1e-05, 2.854022, 13.934873], [1.1e-05, 2.854022, 21.897658], [1.442704, 1.411118, 23.694058], [1.442704, 1.411118, 31.377052], [1.442704, 1.411118, 39.060046], [4.264418, 1.410204, 23.93582], [4.264418, 1.410204, 31.618814], [4.264418, 1.410204, 39.301808], [4.264418, 1.410204, 0.117413], [1.443582, 4.297796, 23.700994], [1.443582, 4.297796, 31.383988], [1.443582, 4.297796, 39.066982], [4.265296, 4.296882, 23.942756], [4.265296, 4.296882, 31.62575], [4.265296, 4.296882, 39.308744], [4.265296, 4.296882, 0.124349], [0.17446, 0.004396, 25.739156], [0.17446, 0.004396, 33.42215], [0.17446, 0.004396, 41.105144], [2.707445, 2.848801, 25.739156], [2.707445, 2.848801, 33.42215], [2.707445, 2.848801, 41.105144], [1.442704, 1.411118, 27.784253], [1.442704, 1.411118, 35.467247], [1.442704, 1.411118, 43.150241], [4.264418, 1.410204, 27.542491], [4.264418, 1.410204, 35.225485], [4.264418, 1.410204, 42.908479], [1.443582, 4.297796, 27.777317], [1.443582, 4.297796, 35.460311], [1.443582, 4.297796, 43.143305], [4.265296, 4.296882, 27.535555], [4.265296, 4.296882, 35.218549], [4.265296, 4.296882, 42.901543], [5.53354, 5.703604, 21.897659], [5.53354, 5.703604, 29.580653], [5.53354, 5.703604, 37.263647], [5.53354, 5.703604, 44.946641], [3.000555, 2.859199, 29.580653], [3.000555, 2.859199, 37.263647], [3.000555, 2.859199, 44.946641], [0.0, 0.0, 23.818407], [0.0, 0.0, 31.501401], [0.0, 0.0, 39.184395], [2.854, 2.854, 23.818407], [2.854, 2.854, 31.501401], [2.854, 2.854, 39.184395], [2.854, 2.854, -0.0], [0.0, 0.0, 27.659904], [0.0, 0.0, 35.342898], [0.0, 0.0, 43.025892], [2.854, 2.854, 27.659904], [2.854, 2.854, 35.342898], [2.854, 2.854, 43.025892], [2.830342, 0.001434, 25.739156], [2.830342, 0.001434, 33.42215], [2.830342, 0.001434, 41.105144], [5.636135, 2.855944, 25.739156], [5.636135, 2.855944, 33.42215], [5.636135, 2.855944, 41.105144], [2.877658, 5.706566, 21.897659], [2.877658, 5.706566, 29.580653], [2.877658, 5.706566, 37.263647], [2.877658, 5.706566, 44.946641], [0.071865, 2.852056, 29.580653], [0.071865, 2.852056, 37.263647], [0.071865, 2.852056, 44.946641]]}, "structure_after_relaxing_A": {"symbols": ["O", "O", "O", "O", "O", "O", "O", "O", "O", "O", "O", "O", "O", "O", "O", "O", "O", "O", "O", "O", "O", "O", "O", "O", "O", "O", "O", "O", "O", "O", "O", "O", "O", "Nb", "Nb", "Nb", "Nb", "Nb", "Nb", "Nb", "Nb", "Nb", "Nb", "Nb", "K", "K", "K", "K", "K", "K", "K", "K", "K", "K", "K", "O", "O", "O", "O", "O", "O", "O", "O", "O", "O", "O", "O", "O", "O", "O", "O", "O", "O", "O", "O", "O", "O", "O", "O", "O", "O", "O", "O", "O", "O", "O", "O", "O", "O", "O", "O", "O", "O", "O", "Ti", "Ti", "Ti", "Ti", "Ti", "Ti", "Ti", "Ti", "Ti", "Ti", "Ti", "Ti", "Ti", "Sr", "Sr", "Sr", "Pb", "Pb", "Pb", "Sr", "Sr", "Sr", "Sr", "Pb", "Pb", "Pb"], "cell": [[5.708, 0.0, 0.0], [0.0, 5.708, 0.0], [0.0, 0.0, 46.867389]], "positions": [[1.453942, 1.465158, 46.782816], [1.42703, 1.426978, 7.962469], [1.464039, 1.43704, 15.922751], [4.28103, 1.427022, 7.963101], [4.31996, 1.417883, 15.926766], [1.419855, 4.336586, 46.825307], [1.42697, 4.280978, 7.962469], [1.464655, 4.271172, 15.925294], [4.28097, 4.281022, 7.963101], [4.31969, 4.290568, 15.928093], [0.042194, 5.740518, 2.005672], [0.000495, 5.707918, 9.953481], [0.00912, 5.709656, 17.91346], [2.852964, 2.845873, 2.002921], [2.853505, 2.853918, 9.953481], [2.854289, 2.849163, 17.911408], [1.457344, 1.430401, 4.001225], [1.42703, 1.426978, 11.944493], [1.416436, 1.401505, 19.942056], [4.314983, 1.403553, 3.991997], [4.28103, 1.427022, 11.943861], [4.229489, 1.410106, 19.918147], [1.453526, 4.265461, 3.98963], [1.42697, 4.280978, 11.944493], [1.421708, 4.305936, 19.92954], [4.32123, 4.290588, 3.975991], [4.28097, 4.281022, 11.943861], [4.229816, 4.296992, 19.909078], [5.724775, -0.004254, 5.97708], [5.707505, 8.2e-05, 13.934873], [2.87512, 2.855992, 5.982615], [2.854495, 2.854082, 13.934873], [2.857501, 2.834433, 21.844927], [-0.0058, -0.159815, 0.081771], [0.0, 0.0, 7.962785], [-0.14625, 0.000568, 15.924393], [2.854, 2.854, 7.962785], [2.7069, 2.854125, 15.92411], [-0.152038, -0.00784, 4.020075], [0.0, 0.0, 11.944177], [0.132584, 0.008888, 19.911751], [2.694882, 2.843918, 3.953131], [2.854, 2.854, 11.944177], [2.987612, 2.868787, 19.910378], [2.814542, 5.669711, 2.005808], [2.854011, 5.707978, 9.953481], [2.848511, 5.712339, 17.898023], [5.666493, 2.800792, 1.991279], [5.707989, 2.853978, 9.953481], [5.705612, 2.856034, 17.914414], [2.815089, -0.003943, 5.992391], [2.853989, 2.2e-05, 13.934873], [-0.035982, 2.851089, 5.991375], [1.1e-05, 2.854022, 13.934873], [0.046544, 2.904621, 21.937301], [1.449104, 1.322915, 23.759075], [1.442704, 1.411118, 31.377052], [1.420072, 1.515076, 39.093454], [4.273273, 1.357547, 23.821491], [4.264418, 1.410204, 31.618814], [4.198802, 1.418355, 39.294857], [4.246988, 1.453712, -0.00718], [1.478028, 4.255962, 23.826684], [1.443582, 4.297796, 31.383988], [1.439565, 4.394264, 39.080627], [4.203052, 4.274839, 23.851242], [4.265296, 4.296882, 31.62575], [4.287302, 4.32612, 39.27604], [4.275336, 4.332358, 0.019551], [0.02922, -0.076926, 25.73067], [0.17446, 0.004396, 33.42215], [0.126497, 0.13256, 41.110555], [2.713832, 2.767499, 25.737214], [2.707445, 2.848801, 33.42215], [2.71359, 2.931593, 41.11171], [1.43123, 1.324853, 27.753023], [1.442704, 1.411118, 35.467247], [1.445336, 1.495734, 43.10239], [4.246238, 1.418249, 27.623723], [4.264418, 1.410204, 35.225485], [4.224394, 1.457271, 42.965309], [1.333338, 4.25447, 27.700766], [1.443582, 4.297796, 35.460311], [1.438358, 4.382719, 43.092371], [4.158813, 4.305168, 27.575446], [4.265296, 4.296882, 35.218549], [4.269252, 4.358292, 42.974231], [5.639317, 5.679217, 21.841164], [5.54885, 5.643832, 29.583966], [5.53354, 5.703604, 37.263647], [5.626562, 5.840469, 44.941261], [2.869109, 2.869253, 29.576109], [3.000555, 2.859199, 37.263647], [2.898528, 2.932285, 44.965308], [0.028832, 0.198863, 23.820841], [0.0, 0.0, 31.501401], [-0.010886, -0.178182, 39.172994], [2.895669, 3.013178, 23.828615], [2.854, 2.854, 31.501401], [2.89099, 2.716828, 39.201749], [2.876483, 2.677903, 0.047857], [0.110096, 0.081597, 27.67487], [0.0, 0.0, 35.342898], [0.005976, -0.20744, 43.014827], [3.049996, 2.875696, 27.647947], [2.854, 2.854, 35.342898], [2.886238, 2.719378, 43.051823], [2.92741, 0.112838, 25.724328], [2.830342, 0.001434, 33.42215], [2.843059, -0.144, 41.110678], [5.908498, 3.123652, 25.708283], [5.636135, 2.855944, 33.42215], [5.797155, 2.560602, 41.103198], [2.934569, 5.777478, 21.967554], [2.934801, 5.72606, 29.587098], [2.877658, 5.706566, 37.263647], [2.880024, 5.569721, 44.958343], [0.230118, 2.953313, 29.576898], [0.071865, 2.852056, 37.263647], [0.079082, 2.583166, 44.937152]]}}, "run_times": ["r²SCAN relaxation of a strained layer in the DFT code, 4 runs (20 atoms): 18 to 90 s each on 16 vCPUs (AMD EPYC, Intel Xeon).", "r²SCAN bands and permittivity of a strained layer in the DFT code, 2 runs (20 atoms): 55 to 73 s each on 16 vCPUs (AMD EPYC).", "r²SCAN, HSE06, dielectric-dependent hybrid and spin–orbit levels of a strained layer in the DFT code, 2 runs (20 atoms): 91 to 215 s each on 16 vCPUs (AMD EPYC, Intel Xeon).", "r²SCAN relaxation of the superlattice (120 atoms): 382 s on 16 vCPUs (AMD EPYC)."]}